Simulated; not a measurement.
{"film": "amorphous In–Ga–Zn oxide (In:Ga:Zn = 5:1:6)", "defect": "an added H₂ molecule", "series": "H₂ molecules in amorphous In–Ga–Zn oxide (In:Ga:Zn = 5:1:6), from site to site", "method": "Plane-wave PAW DFT in our DFT code, at the one k-point (¼, ¼, ¼) and at the film's own fixed lattice. r²SCAN found the structures, with the middle of a smooth cutoff at 330 eV in the searches and then at 540 eV. HSE06, DD-PBE0 and HISS are single points at those structures, at 510 eV. DD-PBE0 has 1/ε∞ = 0.256 of exact exchange, by the film's calculated ε∞, and HISS is a double range-separated hybrid. An even number of electrons was relaxed without spin, and then tested for a lower magnetic state in r²SCAN, but in the hybrids only at saddles with a narrow gap. \"HSE06, relaxed\" is no single point, but has each structure converged again in HSE06. At each charge DFT relaxed starting structures about the site, and for a full shell that stayed there a learned potential proposed more. The lowest form at the site was taken, which needn't be the lowest in the cell. Where hops were searched, it then settled, step by step, into any lower minimum that it reaches with its electrons kept, either over less than 0.2 eV or, if that minimum is no hop away, by a way no higher than its lowest hop. Values are for the settled form unless they say otherwise. Only intact H₂ was searched, and a split pair may lie lower. Its turning is treated as a harmonic vibration, which is crude in a wide void. A formation energy has the Fermi level at the conduction edge, counts O from ½O₂ and H from ½H₂ at rest, and has Kumagai and Oba's correction for a charge's images. A level (q/q′) is the Fermi level at which those charges tie. Levels are counted from the same method's conduction edge in the perfect cell, with its atoms at rest, so a negative one is in the gap and a positive one in the band. That edge is at Γ, from a 2×2×2 mesh. Electrons that spread over more than a quarter of the atoms are the band's, and give no value. Atoms' shares and charges, lengths and harmonic wavenumbers are r²SCAN's. A free energy adds the ideal gas and three modes for each atom that comes or goes, and no other change in the film's vibrations or edges. To see whether the glass itself had relaxed, each full shell's form was undone, with any missing O put back in the best of up to 25 holes. A form one hop away wasn't, and may include such a gain. It's the end of one of the lowest few hops, and others may end lower. In, Ga and Zn count as bonded to O within 2.65, 2.35 and 2.5 Å, and to H within 2.45, 2.2 and 2.25. A bond to O is broken or made if it passes that by 0.15 Å on both sides. Coordinates are in Å from the O, the vacant site, the H or the middle of two H.", "film's_making": "The film is modelled by 7 cubic, periodic and stoichiometric cells of 162 atoms, with no surface and no hydrogen of their own. A learned potential cooled each from a melt, at 10 K/ps from 1,900 to 700 K, at no pressure. 1 more of this film's cells was dropped for beginning to crystallise. r²SCAN relaxed the cells to zero pressure, though a cube keeps a shear stress of about 1 GPa, and aged them: it put a vacancy (neutral, and +2) or a proton at each O, or a hydride beside each metal atom, relaxed, undid that and relaxed again, and kept any form that was over 0.04 eV lower with no O–O or metal–metal bond. A wider search can still find lower ones. A sputtered or ALD film isn't made so, and its structure may differ.", "known_errors": "At 34 sites r²SCAN's search was repeated with twice the effort and another seed. Of their 60 forms, 49 kept their energy within 0.05 eV. Seven came out lower, by up to 0.4 eV (about 30% of r²SCAN's gap), and four higher, by up to 0.75. Forms in five compositions were relaxed again in cells eight times as large, in r²SCAN at the lower cutoff and with no new search. Some bare vacancies then gave their electrons to the band, and fell by 0.4 to 1.5 eV (30% of r²SCAN's gap or more), so the small cell can hold forms that a film wouldn't. They were all three neutral ones whose filled level lay within 0.3 eV of the conduction edge, three of 13 from there to 0.7, and seven of nine at +1 within 0.6, but none of 13 deeper forms. With electrons kept at the defect, 39 levels moved by 0.05 eV (root mean square; 4% of that gap), and 81 formation energies by 0.06, but 20 others, in which more than five atoms move over 0.5 Å, by 0.18 (15%). At the same structures, 16 r²SCAN levels differed in VASP by 0.04 eV, and 40 formation energies by 0.07 (root mean squares; 3 and 5% of the gap). From each method's conduction edge, 29 levels lay on average 0.57 eV higher in r²SCAN than in the RPA with G₀W₀'s edge, and 0.40 higher in HSE06 (19 and 14% of G₀W₀'s gap). DD-PBE0's and HISS's differed from the RPA's by 2 and 5% of it (root mean squares), though their gaps are 17% wider.", "lab_check": "We found no measured energy of H₂ in such a film, so that is unchecked. In crystalline ZnO, r²SCAN's harmonic H–H stretch was 1.4% under the one that measured lines imply.", "cell": {"atoms": "In30 Ga6 Zn36 O90", "side_Å": 12.66, "film's_density_g/cm³": 6.14}, "site": "cell 1, site 138, an O that was chosen beside its cell's widest void", "cell's_gap_eV": {"r²SCAN": 1.02, "HSE06": 2.11, "DD-PBE0": 2.85, "HISS": 3.02, "HSE06, relaxed": 2.17}, "charges": [{"charge": "0", "starting_structures": "33, of which 2 went to another place or bonding", "hydrogen_is": "H₂", "hydrogen": [{"nearest_O_Å": 2.224, "its_metals": "Zn at 2.21 Å (3 O)", "other_H_Å": 0.752, "Bader_charge_e": -0.02}, {"nearest_O_Å": 2.231, "other_H_Å": 0.752, "Bader_charge_e": 0.0}], "from_the_chosen_site_Å": 2.34, "film's_change": {"furthest_move": "O by 0.31 Å"}, "atoms_within_3.5_Å_xyz": "H 0.11 0.31 0.18; H -0.11 -0.31 -0.18; Zn -1.09 1.54 -1.22; O 1.08 -2.05 -0.92; O 0.21 1.92 1.71; O 2.60 0.55 0.35; O -2.44 1.28 0.06; O 0.94 0.64 -2.53; In -1.69 1.00 2.01; O 1.44 -1.44 2.04; Zn -0.72 -2.82 -0.77; Ga 1.28 -1.21 -2.53; In 1.38 0.54 2.77; In 2.74 -1.54 0.44; O -2.26 -1.76 -1.37; O 0.10 3.03 -1.11; In 2.45 1.65 -1.43; O -2.61 -0.88 1.97; Zn 0.06 -2.73 2.10", "H's_wavenumbers_cm⁻¹": [4205, 643, 607, 438, 340, 319], "formation_energy_eV": {"r²SCAN": 0.33, "HSE06": 0.46, "DD-PBE0": 0.45, "HISS": 0.43, "HSE06, relaxed": 0.47}, "to_add_for_a_free_energy_eV": {"for its H, against 0.05 bar of H₂": {"100 °C": 0.61, "250 °C": 0.82, "400 °C": 1.03}}}], "note_on_the_runs": "A run of rough relaxations has up to four, with the time of all and the steps of the longest.", "run_times": ["rough r²SCAN relaxations of a search, in our DFT code, 11 runs (162 to 164 atoms): 39 to 561 s each on 8 vCPUs (AMD EPYC).", "relaxations with a learned potential, and not DFT (164 atoms): 7 s on one shared H100.", "r²SCAN relaxation and single point, in our DFT code (164 atoms): 235 s on 8 vCPUs (AMD EPYC).", "single points in HSE06, DD-PBE0, HISS, with the search for lower states, in our DFT code, 2 runs (162 to 164 atoms): 40 to 50 s each on one H200.", "HSE06 relaxation and single point, in our DFT code, 2 runs (162 to 164 atoms): 21 to 31 s each on one H200.", "r²SCAN force constants by finite differences, in our DFT code (164 atoms): 443 s on 8 vCPUs (AMD EPYC).", "the molecule H₂ in each method, in our DFT code (2 atoms): 73 s on one H200.", "r²SCAN relaxation and single point, in our DFT code (162 atoms): 11 s on one H100.", "single points in r²SCAN, HSE06, DD-PBE0, HISS, with the search for lower states, in our DFT code (162 atoms): 117 s on one H200.", "single points in HSE06, with the search for lower states, in our DFT code (162 atoms): 35 s on one H200."]}